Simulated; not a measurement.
{"material": "amorphous SiO₂/largely crystalline HfO₂ with an oxide layer of Mg, at 3.6×10¹⁴ cations/cm²", "family": "thinner and thicker dipole layers between amorphous silica and largely crystalline hafnia", "design": {"dopant": "Mg", "codopant": null, "share": 50, "cations": 4}, "added_cations_1e14_per_cm2": {"Mg": 3.63}, "method": "Learned potentials made this structure. NEP89 quenched the two films, and PET-MAD relaxed them, and then, with every mass set to 25 u, melted the middle of the stack at 5000 K, held it at 3200 K for 4.5 ps, cooled it to 1400 K in 9 ps and then to 100 K, and relaxed it. r²SCAN at 500 eV (PAW, Γ point, dipole correction) then relaxed it for up to 12 steps, towards 0.12 eV/Å. Atoms tagged 0 stayed where the potentials put them, and those tagged 2 moved as one body. The undoped stacks' and crystalline oxides' values were calculated beforehand in the DFT code, with the same PAW files. A threshold shift is the vacuum step of a blank, which is the same stack with a layer of HfO₂, less this stack's. The blank's layer has as many cations as this one. What HSE06 adds to the blank is taken from a blank with eight. No cell was tested for whether bonds still join the silica to the hafnia.", "check_against_measurements": "At this dose the method failed its check. With La, Al and Y, mean shifts from the blank were 0.165 V off, where predicting no shift gives 0.166, though the three came out in the measured order. From the stack with no layer, which wasn't the check's zero, they were 0.05 V off. The measured values were interpolated or scaled from other doses, and the other elements and quantities are unchecked at this one. Measured with Mg alone, in other stacks: −0.2 V (Ritzenthaler et al., ICICDT 2015) and −0.5 V (Sato et al., VLSI Symposium 2008), both at unknown doses.", "limits": "There is no silicon channel, gate metal or fixed charge, and the layer was put at the interface by hand. The potentials have no explicit long-range electrostatics. PET-MAD's energies favour large dipoles more than r²SCAN's do, so it probably exaggerates differences between layers. The slab's free faces can set its gap. The melt's height is fixed by an assumed volume for each oxide, which the added thickness mostly repeats.", "note": "This is one small glass. Its step scatters from glass to glass by 0.6 to 1.2 V, depending on the layer, so only the mean of many is a prediction. A state's shares are as the DFT code divides it among the atoms, and another division would give other shares.", "zero_of_the_shifts": "The blank only adds HfO₂ to HfO₂, which should shift nothing, yet its vacuum step lies 0.21 ± 0.05 V from that of the stack with no layer, for an unknown cause. So the zero of these shifts is unsure by about that much, and those from the blank were mostly more negative than the measured ones.", "threshold_shift_of_all_cells_V": {"mean": -0.235, "standard_error": 0.078, "cells": 127, "mean_from_the_stack_with_no_layer": -0.021}, "r2SCAN": {"vacuum_step_hafnia_less_silica_eV": -1.498, "slab_gap_eV": 4.157, "highest_filled_state_shares": {"O": 0.95, "Si": 0.03, "Hf": 0.0, "Mg": 0.01}, "lowest_empty_state_shares": {"O": 0.4, "Si": 0.0, "Hf": 0.6, "Mg": 0.0}, "threshold_shift_V": -0.289, "largest_force_left_eV_per_angstrom": 0.112, "dopants": {"Mg": {"effective_coordination_number": 3.99, "oxygen_bond_angstrom": 2.005, "share_of_its_oxygens_on_Si": 0.64, "share_of_its_oxygens_on_Hf": 0.57}}, "Si_O_Si_bridges": 42, "oxygens_on_one_Si": 12, "O_O_bonds": 0}, "structure_from_the_learned_potentials": {"cell_angstrom": [10.5, 10.5, 27.0], "elements": "O O O O O Si Si O Si Si Si Si O O O O O O Si O O O Si O Si Si O Si Si O O O O O O Si O O O O Si O O O O Si Si Si O O O Si Si Si O O O O O O O Si O O O Si O O Si Si O O Hf O O O Hf Hf O O O O Hf O O Hf O O Hf O Hf O O O Hf O O O O O Hf Hf O O O O O O O Hf O O O O O O O Hf Hf Hf Hf O O O O O Hf O O Hf Hf O O Hf Hf O O Hf Hf O Hf Hf O O Mg O O Mg O Mg Mg O", "tags": "00011101110100101100001110110011101000110001010010101100001001111000111112211211212111211122221112222112222221121112112221112222221211211211122111111111", "positions_angstrom": [[0.65, 7.372, 8.496], [7.923, 1.244, 8.724], [8.606, 9.774, 5.711], [2.585, 2.787, 13.074], [1.952, 1.139, 11.16], [7.78, 6.868, 9.882], [7.054, 9.508, 6.154], [5.074, 7.732, 12.849], [8.575, 2.748, 9.026], [5.494, 6.465, 11.795], [3.577, 5.791, 7.086], [3.694, 8.632, 12.805], [9.646, 9.429, 8.019], [1.666, 3.479, 5.159], [8.929, 7.982, 9.984], [0.365, 2.667, 7.257], [9.528, 4.12, 12.448], [1.699, 5.816, 10.932], [6.63, 6.561, 6.889], [2.725, 1.775, 6.781], [2.504, 6.864, 6.487], [7.392, 6.573, 8.334], [2.953, 2.345, 11.595], [9.895, 1.108, 10.424], [10.251, 4.472, 13.878], [6.426, 0.661, 8.462], [5.293, 0.449, 9.568], [8.968, 4.153, 10.946], [10.016, 9.482, 6.451], [9.395, 3.806, 5.387], [9.847, 3.66, 9.638], [8.341, 5.568, 10.627], [4.051, 9.658, 11.603], [0.58, 0.2, 6.268], [6.61, 0.028, 11.666], [1.262, 1.297, 7.271], [8.175, 3.65, 7.7], [7.003, 2.709, 5.46], [7.823, 2.966, 10.588], [4.272, 5.91, 10.869], [0.353, 3.848, 6.111], [1.536, 0.612, 8.699], [5.041, 6.431, 7.178], [4.473, 1.709, 11.718], [3.737, 4.37, 6.341], [1.37, 6.434, 12.394], [5.783, 1.675, 5.77], [3.136, 2.977, 5.776], [6.668, 2.792, 14.636], [4.432, 2.27, 5.042], [3.469, 9.516, 14.177], [7.929, 3.869, 6.113], [2.986, 5.171, 10.153], [0.834, 0.481, 10.178], [6.676, 9.743, 7.727], [6.801, 7.912, 5.984], [5.627, 1.62, 7.404], [6.175, 0.134, 5.328], [9.42, 5.55, 14.816], [0.434, 5.36, 6.728], [0.163, 8.031, 6.034], [10.253, 8.519, 9.229], [0.669, 9.339, 10.29], [6.474, 7.257, 10.765], [2.482, 7.586, 12.741], [0.928, 6.899, 6.94], [2.892, 5.455, 8.518], [7.207, 5.324, 6.002], [5.12, 0.335, 11.153], [7.474, 1.371, 14.509], [2.998, 3.577, 10.499], [6.102, 5.326, 12.747], [8.808, 8.641, 18.031], [1.532, 0.143, 19.945], [10.276, 8.248, 21.955], [6.659, 1.938, 18.293], [5.742, 4.568, 14.56], [3.279, 1.559, 20.428], [2.778, 9.512, 17.349], [10.059, 6.707, 18.221], [6.781, 0.19, 21.9], [0.164, 9.465, 14.442], [10.277, 6.808, 20.431], [3.816, 2.369, 15.572], [6.64, 5.799, 15.825], [8.526, 2.147, 17.627], [5.028, 7.922, 20.141], [1.339, 7.353, 15.953], [1.486, 6.168, 17.547], [6.333, 0.235, 14.327], [5.029, 9.396, 21.53], [8.54, 5.394, 19.945], [3.278, 0.19, 21.901], [8.525, 7.92, 20.143], [1.872, 9.203, 15.507], [10.435, 9.621, 17.728], [8.737, 3.964, 17.16], [6.775, 8.248, 21.958], [5.028, 2.674, 20.138], [6.78, 5.439, 21.9], [5.029, 4.145, 21.528], [1.438, 0.502, 17.834], [7.05, 6.592, 18.28], [10.281, 5.439, 21.905], [3.279, 5.441, 21.903], [3.279, 8.25, 21.955], [8.54, 0.142, 19.945], [1.531, 5.393, 19.946], [10.281, 0.188, 21.903], [9.6, 7.746, 14.264], [7.014, 9.43, 18.063], [8.529, 2.671, 20.143], [1.724, 4.526, 16.613], [3.301, 6.556, 18.309], [5.061, 4.216, 17.0], [1.528, 7.921, 20.144], [0.248, 3.125, 14.607], [2.429, 3.665, 14.884], [3.277, 6.81, 20.43], [6.776, 6.81, 20.431], [1.529, 9.395, 21.53], [8.633, 1.265, 13.381], [3.86, 4.987, 14.546], [1.367, 0.721, 15.849], [5.033, 0.147, 19.945], [10.281, 2.998, 21.952], [8.529, 9.394, 21.53], [6.777, 3.0, 21.954], [1.532, 2.671, 20.141], [1.531, 4.144, 21.53], [8.39, 5.835, 16.781], [3.281, 2.999, 21.954], [3.146, 1.657, 18.343], [5.055, 9.444, 17.872], [6.778, 1.561, 20.429], [10.326, 1.711, 18.33], [10.443, 7.091, 12.55], [8.532, 4.145, 21.529], [4.771, 2.308, 17.423], [8.758, 7.788, 16.23], [5.207, 6.089, 17.606], [10.28, 1.558, 20.428], [5.03, 5.395, 19.944], [4.996, 7.859, 16.77], [6.609, 9.224, 13.12], [1.247, 5.192, 13.527], [5.085, 0.45, 16.676], [8.288, 1.087, 11.478], [8.025, 8.14, 13.43], [4.507, 0.69, 14.817], [10.263, 1.071, 14.642], [8.46, 1.22, 15.858]]}, "structure_after_r2SCAN": {"cell_angstrom": [10.5, 10.5, 27.0], "elements": "O O O O O Si Si O Si Si Si Si O O O O O O Si O O O Si O Si Si O Si Si O O O O O O Si O O O O Si O O O O Si Si Si O O O Si Si Si O O O O O O O Si O O O Si O O Si Si O O Hf O O O Hf Hf O O O O Hf O O Hf O O Hf O Hf O O O Hf O O O O O Hf Hf O O O O O O O Hf O O O O O O O Hf Hf Hf Hf O O O O O Hf O O Hf Hf O O Hf Hf O O Hf Hf O Hf Hf O O Mg O O Mg O Mg Mg O", "tags": "00011101110100101100001110110011101000110001010010101100001001111000111112211211212111211122221112222112222221121112112221112222221211211211122111111111", "positions_angstrom": [[0.65, 7.372, 8.496], [7.923, 1.244, 8.724], [8.606, 9.774, 5.711], [2.484, 2.868, 12.944], [1.995, 1.076, 11.139], [7.817, 6.864, 9.865], [7.054, 9.508, 6.154], [5.129, 7.691, 12.788], [8.548, 2.749, 9.01], [5.53, 6.39, 11.762], [3.577, 5.791, 7.086], [3.758, 8.588, 12.622], [9.646, 9.429, 8.019], [1.666, 3.479, 5.159], [8.918, 8.018, 9.969], [0.365, 2.667, 7.257], [9.545, 4.15, 12.391], [1.749, 5.66, 10.878], [6.63, 6.561, 6.889], [2.725, 1.775, 6.781], [2.504, 6.864, 6.487], [7.392, 6.573, 8.334], [2.971, 2.293, 11.557], [9.917, 1.028, 10.448], [10.234, 4.592, 13.791], [6.426, 0.661, 8.462], [5.282, 0.596, 9.572], [8.991, 4.13, 10.899], [10.016, 9.482, 6.451], [9.395, 3.806, 5.387], [9.871, 3.565, 9.622], [8.452, 5.562, 10.526], [4.071, 9.503, 11.328], [0.58, 0.2, 6.268], [6.591, -0.072, 11.62], [1.262, 1.297, 7.271], [8.175, 3.65, 7.7], [7.003, 2.709, 5.46], [7.802, 2.983, 10.55], [4.313, 5.857, 10.82], [0.353, 3.848, 6.111], [1.536, 0.612, 8.699], [5.041, 6.431, 7.178], [4.429, 1.523, 11.92], [3.737, 4.37, 6.341], [1.417, 6.436, 12.246], [5.783, 1.675, 5.77], [3.136, 2.977, 5.776], [6.846, 2.891, 14.692], [4.432, 2.27, 5.042], [3.594, 9.6, 13.908], [7.929, 3.869, 6.113], [3.06, 5.081, 10.114], [0.854, 0.433, 10.173], [6.676, 9.743, 7.727], [6.801, 7.912, 5.984], [5.627, 1.62, 7.404], [6.175, 0.134, 5.328], [9.445, 5.772, 14.616], [0.434, 5.36, 6.728], [0.163, 8.031, 6.034], [10.256, 8.516, 9.225], [0.722, 9.296, 10.267], [6.515, 7.185, 10.756], [2.544, 7.562, 12.583], [0.928, 6.899, 6.94], [2.892, 5.455, 8.518], [7.207, 5.324, 6.002], [5.115, 0.25, 11.116], [7.6, 1.464, 14.416], [3.168, 3.467, 10.417], [6.107, 5.223, 12.69], [8.837, 8.961, 17.651], [1.56, 0.46, 19.58], [10.304, 8.565, 21.59], [6.713, 2.176, 17.94], [5.6, 4.52, 14.52], [3.307, 1.876, 20.063], [2.794, 9.717, 17.147], [10.073, 7.026, 17.886], [6.809, 0.507, 21.534], [0.35, 9.658, 14.175], [10.305, 7.125, 20.066], [4.166, 2.771, 15.096], [6.59, 5.944, 15.552], [8.602, 2.444, 17.316], [5.056, 8.24, 19.776], [1.384, 7.543, 15.656], [1.493, 6.378, 17.282], [6.455, 0.341, 14.223], [5.057, 9.713, 21.165], [8.568, 5.711, 19.58], [3.307, 0.507, 21.536], [8.554, 8.237, 19.778], [2.03, 9.371, 15.261], [10.479, 9.925, 17.342], [8.759, 4.262, 16.87], [6.803, 8.566, 21.593], [5.056, 2.991, 19.773], [6.808, 5.756, 21.535], [5.057, 4.462, 21.163], [1.491, 0.788, 17.479], [7.03, 6.896, 17.94], [10.31, 5.756, 21.54], [3.307, 5.758, 21.538], [3.308, 8.567, 21.59], [8.568, 0.46, 19.58], [1.559, 5.71, 19.581], [10.309, 0.505, 21.538], [9.758, 7.957, 14.0], [7.004, 9.687, 17.729], [8.557, 2.988, 19.778], [1.77, 4.701, 16.439], [3.314, 6.853, 17.959], [5.02, 4.457, 16.753], [1.556, 8.238, 19.779], [0.232, 3.283, 14.571], [2.439, 3.876, 14.696], [3.305, 7.127, 20.065], [6.804, 7.127, 20.066], [1.557, 9.712, 21.165], [8.704, 1.41, 13.238], [3.783, 5.253, 14.323], [1.619, 0.964, 15.493], [5.062, 0.464, 19.58], [10.309, 3.315, 21.587], [8.557, 9.711, 21.165], [6.805, 3.317, 21.589], [1.56, 2.988, 19.776], [1.559, 4.461, 21.165], [8.354, 6.112, 16.457], [3.309, 3.316, 21.59], [3.188, 1.976, 17.971], [5.048, 9.685, 17.53], [6.806, 1.878, 20.064], [10.407, 2.025, 17.981], [10.517, 7.148, 12.312], [8.56, 4.462, 21.164], [4.871, 2.511, 17.099], [8.749, 8.061, 15.883], [5.208, 6.371, 17.259], [10.308, 1.875, 20.063], [5.058, 5.712, 19.579], [5.001, 8.131, 16.377], [6.615, 9.208, 13.176], [1.24, 5.279, 13.442], [4.955, 0.668, 16.301], [8.278, 0.985, 11.409], [8.254, 8.437, 13.09], [4.592, 0.961, 14.347], [10.399, 1.223, 14.377], [8.633, 1.255, 15.715]]}, "run_times": ["melt and quench of 2 cells with the learned potential PET-MAD, 64 runs (152 atoms): 2,771 to 5,399 s each on 4 vCPUs (AMD EPYC, Intel Xeon).", "r²SCAN relaxation, 128 runs (152 atoms): 72 to 537 s each on 16 vCPUs (AMD EPYC, Intel Xeon).", "HSE06 single point, 4 runs (152 atoms): 340 to 747 s each on 16 vCPUs (AMD EPYC, Intel Xeon)."]}